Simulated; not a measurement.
{"formula": "GdScH2Br4", "space_group": "P-6m2", "property": "band gap", "method": {"name": "HSE06, without phonons or spin–orbit coupling", "program": "dft", "known_error": "In our tests on 150 semiconductors to which it gave 1 to 4 eV, HSE06 missed the measured gap by 0.3 eV on average, and was up to about 1 eV too narrow in ionic ones."}, "notes": ["Whether the gap is direct is judged in the zone of the magnetic cell, which is 4 times as large as the crystal's primitive cell and folds its bands.", "HSE06 with spin–orbit coupling isn't set up here for magnets.", "The remaining notes are on the crystal's structure and ground state.", "r²SCAN+rVV10 can choose the wrong magnetic order, or give one to a crystal that really has none."], "values": {"band_gap_eV": 3.72, "gap_type": "direct", "least_direct_gap_eV": 3.72, "band_gap_with_spin_orbit_eV": null}, "structure": {"cell": {"a": 3.73, "c": 13.911}, "sites": [["Gd", "1a", 0, 0, 0], ["Sc", "1b", 0, 0, 0.5], ["H", "1c", "1/3", "2/3", 0], ["H", "1f", "2/3", "1/3", 0.5], ["Br", "2h", "1/3", "2/3", 0.3707], ["Br", "2i", "2/3", "1/3", 0.1411]], "relaxed_in": "r²SCAN+rVV10", "starting_structure": "a calculated one from the Open Quantum Materials Database"}, "ground_state": {"method": "r²SCAN+rVV10", "program": "dft", "energy_above_hull_meV_per_atom": 23, "band_gap_eV": 3.04, "magnetic_order": "antiferromagnetic"}, "run_times": {"this_property": ["HSE06 single point with band energies (32 atoms, 8 k-points, bands at 7 k-points, spin-polarised): 1.8 min on 16 vCPUs (AMD EPYC)."]}}